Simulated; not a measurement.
{"material": "amorphous SiO₂/largely crystalline HfO₂ with an oxide layer of 75% Sr and 25% Ge", "family": "dipole layers between amorphous silica and largely crystalline hafnia", "design": {"dopant": "Ge", "codopant": "Sr", "share": 75}, "added_cations_1e14_per_cm2": {"Ge": 1.81, "Sr": 5.44}, "method": "Learned potentials made this structure. NEP89 quenched the two films, and PET-MAD relaxed them, and then, with every mass set to 25 u, melted the middle of the stack at 5000 K, held it at 3200 K for 4.5 ps, cooled it to 1400 K in 9 ps and then to 100 K, and relaxed it. r²SCAN at 500 eV (PAW, Γ point, dipole correction) then relaxed it for up to 12 steps, towards 0.12 eV/Å. Atoms tagged 0 stayed where the potentials put them, and those tagged 2 moved as one body. The undoped stacks' and crystalline oxides' values were calculated beforehand in the DFT code, with the same PAW files. A threshold shift is the vacuum step of a blank, which is the same stack with a layer of HfO₂, less this stack's.", "check_against_measurements": "This method missed its check: for six elements, differences between mean shifts were 0.32 V off, where 0.25 was allowed and predicting no change gives 0.44. That supports a large change's direction, and not its size. The other quantities are unchecked. No measured shift was compared for Ge. Measured with Sr alone, in other stacks: the most negative of five caps of unknown dose (Kirsch et al., Applied Physics Letters, 2008), whose shifts were 0.25 to 0.6 V in size (Sivasubramani et al., VLSI Symposium 2007).", "limits": "There is no silicon channel, gate metal or fixed charge, and the layer was put at the interface by hand. The potentials have no explicit long-range electrostatics. PET-MAD's energies favour large dipoles more than r²SCAN's do, so it probably exaggerates differences between layers. The slab's free faces can set its gap. The melt's height is fixed by an assumed volume for each oxide, which the added thickness mostly repeats.", "note": "This is one small glass. Its step scatters from glass to glass by 0.6 to 1.2 V, depending on the layer, so only the mean of many is a prediction. A state's shares are as the DFT code divides it among the atoms, and another division would give other shares.", "zero_of_the_shifts": "The blank only adds HfO₂ to HfO₂, which should shift nothing, yet its vacuum step lies 0.26 ± 0.05 V from that of the stack with no layer, for an unknown cause. So the zero of these shifts is unsure by about that much, and those from the blank were mostly more negative than the measured ones.", "threshold_shift_of_all_cells_V": {"mean": -0.923, "standard_error": 0.083, "cells": 128, "mean_from_the_stack_with_no_layer": -0.659}, "r2SCAN": {"vacuum_step_hafnia_less_silica_eV": -2.184, "slab_gap_eV": 3.312, "highest_filled_state_shares": {"Si": 0.04, "O": 0.95, "Hf": 0.0, "Ge": 0.0, "Sr": 0.0}, "lowest_empty_state_shares": {"Si": 0.0, "O": 0.5, "Hf": 0.42, "Ge": 0.01, "Sr": 0.07}, "threshold_shift_V": 0.406, "largest_force_left_eV_per_angstrom": 0.039, "dopants": {"Ge": {"effective_coordination_number": 3.97, "oxygen_bond_angstrom": 1.755, "share_of_its_oxygens_on_Si": 0.25, "share_of_its_oxygens_on_Hf": 0.75}, "Sr": {"effective_coordination_number": 5.77, "oxygen_bond_angstrom": 2.532, "share_of_its_oxygens_on_Si": 0.43, "share_of_its_oxygens_on_Hf": 0.57}}, "Si_O_Si_bridges": 45, "oxygens_on_one_Si": 7, "O_O_bonds": 0}, "structure_from_the_learned_potentials": {"cell_angstrom": [10.5, 10.5, 29.0], "elements": "Si O O Si O O O O O O O O O O Si O O O O Si O Si O Si O O O Si O O Si O Si Si O O O O O Si O O Si Si Si Si Si O O O O O O Si Si O O O Si Si Si Si O O O O O O Si Si O O O O O Hf O O Hf Hf O O O Hf Hf O Hf O Hf O O Hf O O O O O O O O O O Hf Hf O Hf O Hf Hf Hf O O Hf O O O O O O O O Hf O O O O O O Hf O O Hf O Hf Hf O Hf O Hf Hf Hf O O O O Ge O O O Sr O Sr Sr Sr O Sr O O O Sr Ge O", "tags": "011000001100101101111111010100100110011011101011111001101100001100000110122221121212221222111222221221211121111121112211121121211222111122212122111111111111111111", "positions_angstrom": [[5.218, 5.362, 7.891], [10.056, 7.727, 12.061], [8.382, 3.796, 9.229], [4.324, 3.213, 6.002], [1.137, 1.319, 5.818], [6.629, 0.207, 6.02], [0.399, 10.289, 7.972], [4.559, 6.758, 7.332], [0.513, 4.295, 9.473], [10.352, 3.633, 13.713], [2.836, 3.386, 5.36], [2.194, 7.564, 6.548], [0.866, 8.667, 10.008], [7.838, 1.337, 8.138], [1.015, 2.807, 9.074], [9.369, 6.146, 10.014], [4.456, 1.588, 6.131], [8.845, 9.138, 9.466], [6.181, 4.1, 11.785], [7.687, 0.841, 11.988], [5.487, 5.346, 9.466], [4.609, 9.615, 9.386], [1.418, 9.652, 12.488], [6.228, 3.162, 13.116], [0.028, 6.51, 5.4], [7.052, 9.985, 11.389], [10.154, 7.907, 7.553], [0.996, 8.383, 11.633], [5.563, 3.87, 5.126], [4.366, 4.037, 7.425], [9.006, 4.453, 13.798], [4.326, 9.26, 6.179], [7.028, 4.199, 5.828], [9.558, 4.908, 9.024], [7.579, 7.495, 11.181], [3.38, 8.829, 8.544], [7.637, 2.713, 6.036], [4.234, 8.551, 10.931], [4.115, 0.485, 10.365], [1.472, 2.885, 6.096], [4.16, 3.286, 10.394], [6.102, 8.798, 9.367], [3.708, 7.308, 11.798], [0.607, 7.782, 6.23], [8.953, 6.69, 11.491], [0.201, 0.11, 6.351], [7.43, 8.839, 10.26], [1.909, 2.043, 10.167], [8.844, 0.603, 13.026], [5.036, 3.38, 14.143], [2.102, 7.19, 11.793], [1.792, 2.91, 7.688], [9.182, 0.542, 6.039], [4.994, 4.612, 10.814], [8.585, 2.191, 9.268], [9.522, 5.233, 7.449], [6.362, 1.583, 12.644], [3.115, 1.846, 12.395], [10.381, 8.952, 8.785], [7.81, 1.194, 6.536], [5.103, 0.162, 6.572], [3.623, 8.076, 7.118], [10.162, 1.935, 9.058], [8.229, 1.743, 10.765], [5.194, 0.178, 8.18], [0.514, 9.245, 5.515], [6.644, 5.122, 7.123], [0.252, 3.848, 5.623], [9.777, 5.136, 5.862], [3.409, 1.907, 10.82], [8.749, 5.527, 12.589], [8.309, 4.967, 5.14], [0.045, 10.466, 19.671], [5.449, 8.454, 22.049], [5.45, 5.734, 21.865], [1.953, 6.989, 23.447], [1.952, 5.735, 21.865], [1.084, 1.097, 14.816], [5.445, 3.192, 19.159], [5.447, 1.734, 23.438], [7.227, 9.624, 20.282], [3.698, 0.44, 23.803], [3.594, 9.683, 20.293], [7.198, 9.571, 22.335], [0.2, 4.326, 22.352], [1.947, 3.209, 22.056], [1.838, 6.146, 16.542], [7.196, 2.881, 23.872], [8.946, 1.734, 23.441], [8.949, 3.212, 22.06], [1.749, 4.242, 16.991], [2.076, 10.212, 15.71], [1.88, 9.006, 18.599], [7.198, 8.135, 23.869], [1.943, 0.485, 21.852], [8.953, 5.74, 21.871], [8.946, 0.487, 21.852], [1.951, 8.456, 22.048], [10.123, 6.834, 17.387], [0.197, 2.88, 23.874], [5.448, 0.483, 21.851], [3.937, 0.359, 14.987], [3.699, 4.324, 22.345], [2.196, 7.589, 19.979], [0.581, 6.501, 14.997], [5.701, 6.179, 19.646], [3.701, 8.137, 23.868], [1.927, 4.109, 19.106], [5.012, 0.726, 16.595], [2.233, 0.506, 19.273], [8.54, 9.794, 18.035], [3.756, 4.116, 20.114], [5.45, 6.987, 23.448], [5.397, 9.707, 17.971], [4.114, 7.189, 19.983], [2.078, 6.2, 18.561], [7.196, 0.439, 23.808], [3.702, 5.692, 23.82], [0.348, 4.446, 20.199], [6.672, 10.344, 15.887], [2.929, 0.552, 17.324], [3.7, 9.572, 22.331], [6.889, 4.458, 20.146], [4.198, 1.531, 19.404], [7.2, 5.692, 23.825], [8.634, 5.306, 15.241], [8.95, 8.458, 22.057], [6.904, 1.601, 19.457], [8.549, 0.456, 19.716], [5.45, 3.208, 22.053], [0.207, 5.693, 23.828], [1.946, 1.734, 23.44], [1.445, 2.224, 19.02], [5.392, 10.488, 19.809], [6.882, 8.589, 16.962], [7.014, 7.25, 18.563], [0.201, 9.574, 22.333], [0.194, 0.439, 23.808], [8.952, 6.99, 23.453], [10.372, 8.799, 18.274], [7.199, 4.326, 22.35], [0.367, 9.456, 16.453], [3.697, 2.881, 23.869], [0.204, 8.136, 23.867], [4.262, 7.764, 13.332], [4.1, 7.312, 15.017], [0.117, 7.68, 19.964], [2.81, 8.164, 15.828], [5.266, 4.976, 18.164], [6.006, 4.712, 15.894], [8.419, 8.12, 15.655], [9.107, 0.169, 15.288], [9.1, 5.818, 19.467], [4.517, 10.275, 12.728], [3.501, 5.682, 15.369], [0.541, 1.392, 12.398], [5.639, 7.412, 15.847], [5.516, 2.556, 17.182], [4.187, 5.771, 11.605], [2.5, 3.184, 14.524], [9.523, 6.777, 15.69], [7.644, 3.506, 13.877]]}, "structure_after_r2SCAN": {"cell_angstrom": [10.5, 10.5, 29.0], "elements": "Si O O Si O O O O O O O O O O Si O O O O Si O Si O Si O O O Si O O Si O Si Si O O O O O Si O O Si Si Si Si Si O O O O O O Si Si O O O Si Si Si Si O O O O O O Si Si O O O O O Hf O O Hf Hf O O O Hf Hf O Hf O Hf O O Hf O O O O O O O O O O Hf Hf O Hf O Hf Hf Hf O O Hf O O O O O O O O Hf O O O O O O Hf O O Hf O Hf Hf O Hf O Hf Hf Hf O O O O Ge O O O Sr O Sr Sr Sr O Sr O O O Sr Ge O", "tags": "011000001100101101111111010100100110011011101011111001101100001100000110122221121212221222111222221221211121111121112211121121211222111122212122111111111111111111", "positions_angstrom": [[5.218, 5.362, 7.891], [10.092, 7.698, 12.064], [8.392, 3.793, 9.243], [4.324, 3.213, 6.002], [1.137, 1.319, 5.818], [6.629, 0.207, 6.02], [0.399, 10.289, 7.972], [4.559, 6.758, 7.332], [0.518, 4.3, 9.483], [10.407, 3.599, 13.636], [2.836, 3.386, 5.36], [2.194, 7.564, 6.548], [0.868, 8.679, 10.017], [7.838, 1.337, 8.138], [1.023, 2.819, 9.072], [9.386, 6.166, 9.982], [4.456, 1.588, 6.131], [8.86, 9.15, 9.469], [6.23, 4.089, 11.772], [7.77, 0.815, 11.978], [5.512, 5.346, 9.463], [4.621, 9.603, 9.366], [1.459, 9.6, 12.524], [6.296, 3.144, 13.094], [0.028, 6.51, 5.4], [7.089, 9.978, 11.385], [10.154, 7.907, 7.553], [1.029, 8.356, 11.632], [5.563, 3.87, 5.126], [4.366, 4.037, 7.425], [9.077, 4.442, 13.744], [4.326, 9.26, 6.179], [7.028, 4.199, 5.828], [9.564, 4.905, 9.018], [7.606, 7.493, 11.179], [3.38, 8.829, 8.544], [7.637, 2.713, 6.036], [4.259, 8.532, 10.887], [4.121, 0.475, 10.338], [1.472, 2.885, 6.096], [4.214, 3.272, 10.378], [6.128, 8.802, 9.352], [3.744, 7.295, 11.766], [0.607, 7.782, 6.23], [8.984, 6.688, 11.465], [0.201, 0.11, 6.351], [7.45, 8.831, 10.249], [1.935, 2.069, 10.164], [8.936, 0.559, 13.002], [5.103, 3.33, 14.125], [2.139, 7.163, 11.759], [1.792, 2.91, 7.688], [9.182, 0.542, 6.039], [5.035, 4.601, 10.807], [8.604, 2.188, 9.256], [9.522, 5.233, 7.449], [6.462, 1.574, 12.637], [3.176, 1.833, 12.371], [10.381, 8.952, 8.785], [7.81, 1.194, 6.536], [5.103, 0.162, 6.572], [3.623, 8.076, 7.118], [10.181, 1.937, 9.038], [8.297, 1.723, 10.759], [5.194, 0.178, 8.18], [0.514, 9.245, 5.515], [6.644, 5.122, 7.123], [0.252, 3.848, 5.623], [9.777, 5.136, 5.862], [3.442, 1.903, 10.794], [8.788, 5.498, 12.534], [8.309, 4.967, 5.14], [0.256, 10.464, 19.596], [5.66, 8.466, 21.93], [5.662, 5.747, 21.745], [2.164, 7.002, 23.327], [2.163, 5.748, 21.745], [1.26, 1.14, 14.757], [5.656, 3.194, 19.035], [5.658, 1.746, 23.319], [7.442, 9.657, 20.165], [3.909, 0.453, 23.683], [3.82, 9.687, 20.173], [7.41, 9.584, 22.216], [0.411, 4.339, 22.233], [2.158, 3.222, 21.937], [1.993, 6.172, 16.461], [7.407, 2.894, 23.753], [9.157, 1.746, 23.321], [9.16, 3.225, 21.94], [1.926, 4.254, 16.878], [2.258, 10.222, 15.589], [2.075, 9.017, 18.511], [7.41, 8.148, 23.749], [2.154, 0.498, 21.732], [9.164, 5.753, 21.751], [9.157, 0.5, 21.732], [2.162, 8.468, 21.929], [10.341, 6.843, 17.273], [0.408, 2.893, 23.754], [5.659, 0.496, 21.731], [4.146, 0.206, 14.894], [3.91, 4.336, 22.226], [2.397, 7.592, 19.874], [0.759, 6.488, 14.875], [5.911, 6.189, 19.527], [3.912, 8.15, 23.748], [2.128, 4.101, 18.986], [5.197, 0.736, 16.468], [2.441, 0.513, 19.152], [8.751, 9.841, 17.93], [3.95, 4.105, 20.001], [5.661, 7.0, 23.328], [5.584, 9.734, 17.85], [4.31, 7.169, 19.887], [2.259, 6.192, 18.472], [7.407, 0.452, 23.688], [3.914, 5.705, 23.7], [0.545, 4.423, 20.083], [6.89, 10.393, 15.808], [3.118, 0.559, 17.202], [3.911, 9.585, 22.212], [7.101, 4.478, 20.028], [4.41, 1.541, 19.287], [7.411, 5.705, 23.706], [8.788, 5.318, 15.186], [9.161, 8.471, 21.938], [7.129, 1.644, 19.347], [8.765, 0.495, 19.605], [5.661, 3.221, 21.934], [0.418, 5.706, 23.709], [2.157, 1.746, 23.32], [1.636, 2.221, 18.86], [5.605, 10.503, 19.687], [7.074, 8.62, 16.844], [7.214, 7.277, 18.442], [0.412, 9.587, 22.214], [0.406, 0.452, 23.689], [9.163, 7.003, 23.334], [10.566, 8.816, 18.177], [7.41, 4.339, 22.231], [0.561, 9.47, 16.368], [3.908, 2.894, 23.749], [0.415, 8.149, 23.747], [4.323, 7.777, 13.275], [4.247, 7.338, 14.961], [0.319, 7.674, 19.858], [2.946, 8.142, 15.802], [5.461, 4.992, 18.061], [6.134, 4.738, 15.783], [8.621, 8.137, 15.576], [9.312, 0.251, 15.272], [9.314, 5.81, 19.345], [4.652, 10.259, 12.635], [3.692, 5.695, 15.317], [0.625, 1.355, 12.342], [5.811, 7.471, 15.733], [5.714, 2.567, 17.078], [4.224, 5.75, 11.609], [2.545, 3.279, 14.435], [9.709, 6.785, 15.578], [7.695, 3.529, 13.874]]}, "run_times": ["melt and quench of 2 cells with the learned potential PET-MAD, 64 runs (162 atoms): 2,434 to 6,188 s each on 4 vCPUs (AMD EPYC, Intel Xeon).", "r²SCAN relaxation, 128 runs (162 atoms): 106 to 1,242 s each on 16 vCPUs (AMD EPYC, Intel Xeon).", "HSE06 single point, 4 runs (162 atoms): 413 to 866 s each on 16 vCPUs (AMD EPYC, Intel Xeon)."]}